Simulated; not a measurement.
{"formula": "Sr3Ga2O6", "space_group": "I4/mmm", "property": "point defect", "of": {"defect": "Mn on Ga's site"}, "method": {"name": "r²SCAN supercell at one k-point, searched from several starting structures in PBEsol, corrected for its size, and set against HSE06's band edges", "program": "VASP 6.6.1, with our DFT code for the band edges and the permittivity, and pydefect 0.10.1 for the correction", "known_error": "Twenty-nine levels of Ti to Cu, nearly all in tetrahedral semiconductors, were 0.2 eV from measured ones on average, but both in gaps of over 3.5 eV were 0.8 too high; formation energies were 0.5 eV off for Schottky and Frenkel pairs, nearly all in halides, and a like calculation of neutral oxygen vacancies was 0.8 eV off."}, "notes": ["Charges from +4 to 0 were calculated, in a supercell of 99 atoms whose images lie 11.6 Å apart. There, at one mean-value k-point, away from Γ, VASP relaxed 29 defect structures with PBEsol, and then, with r²SCAN, the best at each charge that the defect held. A relaxation stops, often at its first step in the second functional, once it is predicted to gain under 4 meV more in the first or 8 meV in the second, and that gain is counted. One that runs out of steps may have up to 50 meV left. The size correction (after Kumagai and Oba) uses a static permittivity of 11.2 to 17.3 by axis.", "Only the nearest neighbours are listed, so longer bonds may be left out.", "The remaining notes are on the crystal's structure and ground state.", "The gap in r²SCAN is typically 20 to 30% too narrow, by our tests."], "caution": "Some of these results are doubtful; see the notes after them.", "structure": {"cell": {"a": 3.851, "c": 20.169}, "sites": [["Sr", "2a", 0, 0, 0], ["Sr", "4e", 0, 0, 0.1816], ["Ga", "4e", 0, 0, 0.3962], ["O", "4e", 0, 0, 0.3037], ["O", "8g", 0, 0.5, 0.0845]], "relaxed_in": "r²SCAN", "starting_structure": "a calculated one from the Open Quantum Materials Database"}, "values": {"stable_charges": null, "transition_levels": null, "formation_energy_with_fermi_level_at_valence_band_top_eV": null, "formation_energy_with_fermi_level_in_mid_gap_eV": null}, "ground_state": {"method": "r²SCAN", "program": "our DFT code", "energy_above_hull_meV_per_atom": 16, "magnetic_order": "none"}, "notes_on_the_results": {"notes": ["The band edges are HSE06's, by our DFT code, 2.8 eV apart. Aligned by the mean electrostatic potential, HSE06's valence-band top lies 0.83 eV below r²SCAN's, and its conduction-band bottom 0.26 eV above r²SCAN's, whose gap is 1.75 eV with the supercell's settings. Unless it is said below, a deep level stays put while those edges move, so its depth changes by that edge's shift.", "The defect's levels aren't settled, since at a charge of +4 a run didn't finish or didn't settle.", "The study goes on without counting those runs of the defect, so none of the numbers below is settled. That leaves no calculated state at a charge of +4, though one there may be stable. It may lie far lower, so any formation energy below may be far too high, and any charge beyond those that were calculated is a guess. As the Fermi level rises through the gap, the defect's charge goes from +1 to 0. (+1/0) lies 1.60 eV above the valence-band top and 1.25 eV below the conduction-band bottom.", "At a charge of +1, with three unpaired electrons and 93% of the atoms' spin on one Mn, it has 5 O at 1.79 to 1.89 Å, where Ga had 5 O at 1.87 to 1.96 Å. At a charge of 0, with four unpaired electrons and 92% of the atoms' spin on one Mn, it has 5 O at 1.93 to 2.02 Å, where Ga had 5 O at 1.87 to 1.96 Å.", "Formation energy, not settled: −0.25 eV with the Fermi level in mid-gap (−1.67 eV at the valence-band top and −0.07 eV at the conduction-band bottom), under the conditions of growth that favour the defect most, with chemical potentials, counted from the elements at 0 K, of −0.41 eV for Mn and −0.07 eV for Ga, in equilibrium with solid Sr₄Ga₂O₇ (structure by analogy) and solid Sr₄Mn₂O₇ (structure by analogy). Where the energy is below zero, the defect would form until it had moved the Fermi level. These energies put the crystal 16 meV per atom above its competing phases of other formulas, which is within the functional's error, so it is taken as level with them, which narrows the chemical potentials' range or fixes them.", "At a charge of 0 the defect can capture a hole from the valence-band top, which frees 1.60 eV. Its luminescence isn't settled, since its levels aren't, so these numbers are only for information. The atoms then move, by 2.0 amu^½ Å in mass-weighted distance, and give 1.06 eV to phonons, so the emission peaks at 0.54 eV. Of that relaxation, 0.30 eV is the correction for the cell's size, mostly for the ions' polarisation beyond it. The motion and its forces are only those within the cell. By the forces that set off that motion, the phonons' mean energy is 49 meV, and so the Huang–Rhys factor is 22. That makes the band 0.53 eV wide at half its height in the cold, and 0.62 eV at 300 K. The two states' parabolas cross 0.07 eV up, which is the classical barrier to capture without light. Any error in HSE06's gap passes into these energies.", "At a charge of +4 and +2 at least one starting structure didn't settle, or rearranged the whole cell, and is left out. Where Mn has a partly filled d or f shell, its levels are less sure, since r²SCAN misplaces such a shell. No run was made at a negative charge, since the search stops where PBEsol shows no level of the defect's own for more electrons, so such a state isn't ruled out."]}, "run_times": {"this_property": ["Our DFT code, r²SCAN single point (11 atoms, 72 k-points): 7 s on 4 vCPUs (AMD EPYC).", "Our DFT code, HSE06 single point with band energies (11 atoms, 72 k-points, bands at 1 k-point): 27 s on 16 vCPUs (AMD EPYC).", "Our DFT code, r²SCAN single point with band energies (11 atoms, 144 k-points, bands at 4 k-points): 6 s on 4 vCPUs (AMD EPYC).", "Our DFT code, r²SCAN DFPT Γ-point phonons, permittivity and Born charges with their ground state (11 atoms, 100 k-points, further k-points of its own for the field's response): 22 s on 16 vCPUs (AMD EPYC).", "pydefect, finite-size charge corrections, 23 runs: 2 to 3 s each on 4 vCPUs, summing to 52 s.", "Its runs, timed or not, include those on the perfect crystal, and any on an element, but not those behind its hull of competing phases."]}}